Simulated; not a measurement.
{"formula": "AgZrSi2O7", "space_group": "C2", "property": "refractive index and optical absorption", "method": {"name": "r²SCAN by independent particles, moved to HSE06's gap, without excitons, local fields, phonons or spin–orbit coupling", "program": "dft", "known_error": "We have no test on magnets, and in our tests on 54 other crystals with direct gaps over 1.2 eV, it missed the refractive index measured below the gap by 3% on average."}, "notes": ["The onsets share the error of HSE06's gap. We have no test on such magnets, and in our tests on 44 magnetic insulators of 3d metals HSE06 missed the measured gap by 0.7 eV on average.", "The remaining notes are on the crystal's structure and ground state.", "r²SCAN can choose the wrong magnetic order, or give one to a crystal that really has none."], "caution": "Some of these results are doubtful; see the notes after them.", "values": {"refractive_index_at_long_wavelengths": 2.02, "electronic_permittivity": 4.09, "refractive_index_at_589_nm": 2.65, "refractive_index_at_589_nm_by_polarisation": {"at 37° from c": 2.1, "along b": 2.86, "at 51° from a": 2.91}, "birefringence_at_long_wavelengths": 0.306, "birefringence_at_589_nm": 0.806, "abbe_number": null, "onset_of_direct_absorption_at_1_per_μm_eV": 2.18, "onset_above_band_gap_eV": 0.09, "onset_of_direct_absorption_at_10_per_μm_eV": 2.19, "direct_absorption_at_589_nm_per_μm": 0, "efficiency_of_an_ideal_solar_cell_0.5_μm_thick_by_direct_absorption_percent": 18.2}, "structure": {"cell": {"a": 6.837, "b": 8.579, "c": 4.77, "beta": 103.77}, "sites": [["Ag", "2a", 0, 0, 0], ["Zr", "2a", 0, 0.6168, 0], ["Si", "4c", 0.2041, 0.2903, 0.4141], ["O", "2b", 0, 0.2321, 0.5], ["O", "4c", 0.1214, 0.8015, 0.2866], ["O", "4c", 0.1718, 0.4559, 0.251], ["O", "4c", 0.2463, 0.6535, 0.7999]], "relaxed_in": "r²SCAN", "starting_structure": "a calculated one from the Open Quantum Materials Database"}, "ground_state": {"method": "r²SCAN", "program": "dft", "energy_above_hull_meV_per_atom": 72, "magnetic_order": "antiferromagnetic"}, "notes_on_the_results": {"notes": ["Every transition is moved up by 1.29 eV, which makes the least direct gap 2.18 eV, as in HSE06. The band gap in HSE06 is 2.09 eV, and without phonons nothing is absorbed between the two.", "The transition across r²SCAN's least direct gap is weak: its Kane energy 2|p|²/m is 0.09 eV, as a mean over polarisations. No transition at that point up to 3.0 eV higher has a mean Kane energy of 1 eV. But absorption is strong just above that gap, so the transition across the least direct gap doesn't describe the edge.", "The polarisations' onsets lie close together: their spread, from where one reaches 1 per μm to where all do, is 0.01 eV.", "Up to 9 eV, the mean ε₂, smoothed by 0.1 eV, has peaks of 3.7 at 2.3 eV, 2.6 at 2.9 eV, 0.92 at 5.0 eV and 2.8 at 7.5 eV.", "The mean index doesn't rise from 656 nm to 486, where it is 2.30 and 2.22, so it has no Abbe number.", "Sunlight (AM1.5G) offers 12.7 mA/cm² above the band gap of 2.09 eV, of which a film 500 nm thick on a mirror, with no reflection at its front, absorbs 11.0 by direct transitions. With only the radiative loss of a perfect absorber with that gap, a film's efficiency would be 18.2%. That is as uncertain as the absorption near the edge.", "The shift exceeds the gap that it corrects, so the strength of the absorption near the edge is uncertain. Where that absorption is strong, the index is uncertain too, even at long wavelengths. In a magnet one shift for all transitions is crude, and those within an ion's own shell, which colour many such crystals, are missing.", "The remaining notes are on the crystal's structure and ground state.", "Without a U, the gap in r²SCAN of a compound with moments on an open d shell can be several times too narrow."]}, "run_times": {"this_property": ["HSE06 single point with band energies (22 atoms, 24 k-points, bands at 7 k-points, spin-polarised): 46 s on 16 vCPUs (AMD EPYC).", "r²SCAN single point with independent-particle optics (22 atoms, 144 k-points, 72-point k-mesh for the optics, 152 bands, k·p interpolation between the k-points, spin-polarised): 79 s on 16 vCPUs (AMD EPYC).", "r²SCAN single point with independent-particle optics (22 atoms, 144 k-points, 1 k-point for the optics, 38 empty bands, spin-polarised): 33 s on 16 vCPUs (AMD EPYC).", "Together these used 42 vCPU-minutes."]}}